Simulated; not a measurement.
{"formula": "PdPt", "space_group": "I4_1/amd", "property": "optical response and colour of a metal", "method": {"name": "r²SCAN", "program": "dft", "known_error": "In our tests on 21 metals, its reflectance near 633 nm missed the measured one by 4 percentage points in the median, but by 19 to 28 in copper, TiN and AuAl₂, and in an earlier test by 38 in VN."}, "notes": ["The spectrum is that of independent particles, without local fields or spin–orbit coupling. The free electrons' damping isn't calculated, but taken as 0.1 eV. The transitions between bands are smeared by 0.1 eV, and their lifetimes, which would smooth peaks and dips, are left out.", "A reflectance is a flat surface's at normal incidence, and the colour is that of its mirror reflection in daylight. They and ε are means over polarisations. The film is free-standing and has that mean ε, and the sunlight is AM1.5G. The sphere is far smaller than the wavelength, and a value for a range is a mean over photon energy.", "These are the figures of the magnetic order that is given, and can change much with that order. The plasma energy and colour can be far off if the moments are false.", "The lowest plasmon is taken as the first energy at which ε₁ rises through zero with an ε₂ under 2, or under 5 if that zero is sharp.", "The remaining notes are on the crystal's structure and ground state.", "The magnetic orders were compared without spin–orbit coupling, which is strong on Pt, and can change which is lowest."], "caution": "The crystal's structure or ground state is in some doubt; see the notes after the results.", "structure": {"origin_choice": 2, "cell": {"a": 3.933, "c": 7.817}, "sites": [["Pd", "4a", 0, 0.75, 0.125], ["Pt", "4b", 0, 0.25, 0.375]], "relaxed_in": "r²SCAN", "starting_structure": "a calculated one from the Alexandria database"}, "values": {"unscreened_plasma_energy_of_free_electrons_eV": 6.43, "least_unscreened_plasma_energy_over_polarisations_eV": 5.94, "polarisation_of_plasmon_and_onset": "across c", "lowest_plasmon_eV": null, "interband_onset_eV": null, "reflectance_percent": {"450 nm": 67, "550 nm": 73, "633 nm": 76, "650 nm": 76}, "permittivity_at_633_nm": {"ε1": -22, "ε2": 22}, "interband_ε2": {"0.5 eV": 183, "0.75 eV": 78, "1 eV": 49, "1.25 eV": 38, "1.5 eV": 31, "2 eV": 20, "3 eV": 12, "5 eV": 4.4}, "plasmonic_quality_−ε1/ε2_at_633_nm": 1.0, "colour_CIELAB": {"L*": 88, "a*": 1, "b*": 5, "C*": 5}, "sunlight_absorbed_by_an_opaque_piece_percent": 23, "daylight_through_a_10_nm_film_percent": 19, "width_of_hyperbolic_range_eV": 0.0, "absorption_of_a_small_sphere_in_water_um2_per_um3": {"400 to 700 nm": 12, "700 to 1350 nm": 2.4}, "mean_interband_ε2_from_800_to_2500_nm": 64}, "ground_state": {"method": "r²SCAN", "program": "dft", "energy_above_hull_meV_per_atom": 9, "magnetic_order": "ferromagnetic"}, "notes_on_the_results": {"notes": ["The free electrons' plasma energy is 6.43 eV (6.7 across c and 5.9 along c). The plasmon is given for light polarised across c, where the crystal conducts best. That polarisation's ε₁ first rises through zero at 7.34 eV, but with an ε₂ of 2.9 that is too damped to count as a plasmon. With such a loss a zero counts only if its width is under a fifth of its energy, and this one's width is 6.59 eV. That polarisation has no plasmon up to 24 eV.", "For light polarised across c, the ε₂ of the transitions between bands is already over 1 at 0.3 eV, the lowest energy that is looked at, so no onset is given.", "The absorption of a small sphere of it in water has no strong, clear peak between 0.5 and 5 eV, but rises to 117 μm² per μm³ by 5 eV. The sphere's plasmon needs ε₁ near −3.5 and a small ε₂.", "The remaining notes are on the crystal's structure and ground state.", "The crystal lies 9 meV per atom above another structure of this formula, one from the Materials Project in space group R-3m.", "DFT often gives a metal weak moments that the real one lacks, so this one's may not be real.", "Spin–orbit coupling takes the ground state's density of states at the Fermi level from 1.14 to 1.48 per eV per atom. So large a change may come from a sharp peak, and is then unreliable.", "Spin–orbit coupling takes the ground state's largest spin moment from 0.53 to 0.30 μB."]}, "run_times": {"this_property": ["r²SCAN single point with independent-particle optics (4 atoms, 3,456 k-points, 78 bands, k·p interpolation between the k-points, spin-polarised): 4.1 min on 4 vCPUs (Intel Xeon)."]}}